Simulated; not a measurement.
{"material": "amorphous Cu₇₀Zr₃₀", "family": "amorphous metals", "design": {"base": "Cu", "second": "Zr", "second_percent": 30, "third": null, "third_percent": 0, "fourth": null, "fourth_percent": 0}, "nominal_atomic_percent": {"Cu": 70.0, "Zr": 30.0}, "method": "One cell of this glass, which learned potentials quenched from the melt and DFT then relaxed. One cell's values scatter about the glass's. So fast a quench leaves more disorder than a real glass has, and the composition may really crystallise or unmix. VASP then calculated the cells in r²SCAN at one k-point, without spin. A cell counts as relaxed if no force is over 0.15 eV/Å. For the moduli, our DFT code relaxed the atoms of this cell further, to a tolerance of 0.01 eV/Å, in r²SCAN at one k-point, at VASP's volume and with spin treated as in VASP. No atom moved by more than 0.10 Å. Our DFT code then relaxed the atoms again under each of six strains, at ±1%. A cell gives no moduli if an atom then moves by over 0.15 Å. One k-point is coarse for a metal, so a finer mesh could move the moduli either way. The moduli are Voigt's averages, an upper bound. Neighbours are counted within the mean of their solid-angle shells, and their means are over the atoms. The mean bond length averages each kind of bond's median. The formation energy is from the elements' crystals and molecules, whose runs had their own cutoff and k-meshes, with no correction.", "check_against_measurements": {"summary": "Against measurements on amorphous metals, this method's mean error, and its root-mean-square error in a change, were: density 3% high and 9% (31 cases); Young's modulus 9% low and 17% (58 cases, and 2 with no value). Over amorphous materials of all sorts, they were 1% high and 2% for 50 bond lengths, and 1% high and 13% for 53 coordination numbers. No formation energy or thermal conductivity was compared. Magnetisations were compared almost only for alloys rich in Fe, Co and Ni. The spins start parallel, so a dilute alloy can keep a moment here and really be no ferromagnet, as Co₄₅Y₅₅ did, with 0.12 T. Moduli for which DFT relaxed the atoms under strain, as here, weren't compared with measurements. In those that were, a learned potential proposed how the atoms shift, which relaxes them less fully, and so gives stiffer values. So this record's method is probably further below measured moduli, on average, than that comparison shows.", "properties": {"density": {"bar": "missed, with an error in a change of 9%, against a bar of 5.5% and 80% for predicting no change", "least_change_taken_as_resolved": "10%"}, "Young's modulus": {"bar": "unchecked", "least_change_taken_as_resolved": "22%"}}}, "atoms_in_the_cell": {"Cu": 70, "Zr": 30}, "density_g_per_cm3": 7.943, "youngs_modulus_gpa": 87.931, "mean_coordination": 11.94, "mean_bond_length_angstrom": 2.75, "formation_energy_ev_per_atom": -0.083, "bulk_modulus_gpa": 135.718, "shear_modulus_gpa": 31.584, "failures": [], "structure_from_the_learned_potential": {"cubic_cell_side_angstrom": 11.438, "positions_angstrom": {"Cu": [[7.663, 1.527, 8.193], [0.153, 1.346, 4.606], [6.079, 6.7, 7.102], [11.222, 5.765, 2.721], [10.582, 11.106, 2.52], [5.871, 1.518, 1.611], [2.654, 6.185, 11.38], [6.494, 6.172, 2.404], [11.405, 1.206, 8.995], [3.577, 1.962, 0.603], [5.314, 1.237, 7.834], [0.703, 2.308, 11.256], [8.417, 10.027, 3.394], [2.688, 0.755, 4.718], [10.274, 10.743, 5.047], [6.497, 2.945, 3.553], [9.002, 0.153, 9.567], [5.073, 11.399, 5.57], [4.48, 5.178, 6.235], [1.354, 2.072, 6.732], [10.161, 1.797, 1.233], [3.356, 7.287, 6.494], [6.961, 1.712, 5.774], [6.211, 7.446, 9.459], [11.381, 8.755, 9.674], [1.689, 8.392, 7.97], [3.926, 2.24, 2.995], [6.465, 5.017, 4.818], [0.971, 6.557, 9.478], [10.597, 6.523, 5.053], [9.445, 9.373, 1.214], [3.886, 6.308, 2.168], [3.179, 0.552, 7.181], [3.956, 10.887, 9.312], [8.433, 3.56, 5.485], [5.141, 9.091, 10.79], [10.157, 4.338, 0.892], [9.325, 8.507, 5.637], [0.862, 11.205, 6.462], [8.34, 6.038, 6.083], [9.422, 4.255, 7.731], [10.062, 5.43, 9.919], [4.235, 8.657, 8.417], [7.959, 5.983, 8.72], [4.104, 3.489, 8.199], [11.208, 3.263, 2.902], [1.17, 6.24, 6.964], [4.178, 4.563, 3.803], [2.488, 11.287, 0.016], [7.887, 3.005, 1.188], [2.629, 8.598, 3.601], [1.124, 10.466, 4.055], [2.364, 4.235, 6.479], [8.855, 7.132, 1.877], [3.424, 3.997, 10.604], [1.962, 3.141, 4.25], [3.869, 8.56, 1.452], [5.959, 9.584, 4.092], [1.376, 9.724, 1.642], [1.506, 10.687, 8.834], [5.096, 6.695, 0.078], [5.648, 9.026, 6.507], [5.744, 4.888, 9.826], [5.083, 11.34, 0.014], [6.553, 0.421, 3.617], [1.662, 7.221, 1.9], [0.492, 8.611, 5.808], [0.747, 4.693, 10.973], [7.705, 7.581, 4.102], [7.823, 8.344, 7.619]], "Zr": [[7.962, 0.163, 0.69], [6.699, 3.947, 7.467], [3.052, 9.742, 5.94], [0.621, 3.971, 8.505], [2.072, 4.192, 1.738], [10.863, 8.492, 3.305], [8.659, 8.588, 10.276], [2.629, 1.7, 9.515], [5.28, 4.1, 1.304], [7.763, 5.608, 11.373], [9.361, 2.76, 10.171], [10.28, 10.124, 7.814], [6.667, 8.729, 1.58], [11.049, 7.099, 0.329], [5.94, 2.243, 10.278], [1.398, 1.089, 2.227], [8.991, 1.555, 3.709], [8.733, 4.906, 3.254], [7.688, 10.657, 5.969], [11.139, 11.002, 11.164], [1.894, 6.118, 4.447], [6.605, 10.535, 9.031], [4.98, 7.215, 4.412], [9.903, 1.611, 6.882], [4.387, 2.584, 5.599], [3.548, 6.034, 8.779], [11.105, 3.985, 5.437], [4.091, 10.962, 2.588], [2.476, 8.791, 10.613], [10.268, 6.98, 7.756]]}}, "structure_relaxed_by_dft": {"cubic_cell_side_angstrom": 11.452, "positions_angstrom": {"Cu": [[7.703, 1.605, 8.109], [0.178, 1.348, 4.618], [5.967, 6.781, 7.252], [11.243, 5.786, 2.747], [10.582, 11.118, 2.552], [5.831, 1.486, 1.545], [2.594, 6.201, 11.374], [6.508, 6.012, 2.413], [0.091, 1.172, 9.033], [3.49, 2.001, 0.567], [5.354, 1.253, 7.825], [0.844, 2.243, 11.238], [8.421, 10.086, 3.441], [2.722, 0.747, 4.668], [10.288, 10.772, 5.096], [6.478, 2.953, 3.452], [9.006, 0.17, 9.552], [5.106, 11.408, 5.557], [4.479, 5.207, 6.201], [1.401, 2.091, 6.73], [10.234, 1.824, 1.297], [3.381, 7.306, 6.439], [6.947, 1.784, 5.729], [6.274, 7.523, 9.627], [11.449, 8.743, 9.657], [1.772, 8.363, 8.0], [3.899, 2.235, 2.948], [6.466, 4.925, 4.827], [0.956, 6.52, 9.502], [10.539, 6.528, 5.065], [9.388, 9.365, 1.277], [3.881, 6.279, 2.148], [3.213, 0.568, 7.115], [3.964, 10.799, 9.169], [8.507, 3.562, 5.612], [5.179, 9.209, 10.923], [10.08, 4.414, 0.954], [9.306, 8.537, 5.67], [0.871, 11.239, 6.463], [8.259, 6.07, 6.098], [9.369, 4.186, 7.894], [10.014, 5.479, 9.979], [4.337, 8.575, 8.44], [7.898, 6.043, 8.711], [4.081, 3.522, 8.17], [11.242, 3.276, 2.946], [1.135, 6.266, 6.969], [4.215, 4.565, 3.77], [2.345, 11.355, 11.381], [7.89, 3.0, 1.21], [2.657, 8.655, 3.61], [1.116, 10.463, 4.07], [2.361, 4.273, 6.494], [8.942, 6.995, 1.83], [3.172, 3.995, 10.544], [1.986, 3.177, 4.271], [3.902, 8.523, 1.501], [6.037, 9.596, 4.067], [1.381, 9.749, 1.651], [1.532, 10.663, 8.794], [5.048, 6.745, 0.093], [5.671, 9.088, 6.502], [5.56, 4.892, 9.897], [4.94, 0.091, 11.246], [6.531, 0.473, 3.614], [1.677, 7.25, 1.932], [0.479, 8.611, 5.854], [0.623, 4.646, 11.058], [7.827, 7.533, 4.017], [7.794, 8.381, 7.652]], "Zr": [[7.99, 0.198, 0.701], [6.636, 4.021, 7.458], [3.078, 9.767, 5.947], [0.66, 3.949, 8.562], [2.042, 4.249, 1.756], [10.873, 8.497, 3.31], [8.742, 8.578, 10.322], [2.804, 1.671, 9.465], [5.169, 4.059, 1.183], [7.695, 5.539, 11.338], [9.519, 2.708, 10.283], [10.289, 10.108, 7.826], [6.746, 8.616, 1.574], [11.126, 7.137, 0.342], [6.151, 2.287, 10.246], [1.431, 1.075, 2.23], [9.005, 1.519, 3.808], [8.757, 4.829, 3.315], [7.711, 10.736, 6.037], [11.092, 10.972, 11.21], [1.914, 6.162, 4.443], [6.641, 10.566, 9.071], [5.038, 7.225, 4.38], [10.034, 1.635, 6.984], [4.397, 2.58, 5.576], [3.463, 6.061, 8.737], [11.147, 4.029, 5.48], [4.149, 10.929, 2.49], [2.52, 8.825, 10.656], [10.219, 6.935, 7.783]]}}, "run_times": ["tight r²SCAN relaxation in our DFT code, 6 runs (100 atoms): 42 to 49 s each on 16 vCPUs (AMD EPYC, Intel Xeon).", "r²SCAN relaxations in our DFT code at a strain of each sign, 22 runs (100 atoms): 56 to 296 s each on 16 vCPUs (AMD EPYC, Intel Xeon)."]}